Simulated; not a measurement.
{"formula": "CoPO4", "space_group": "Pna2_1", "property": "magnetic ground state among collinear orders", "method": {"name": "r²SCAN+U (U = 2.3 eV on Co)", "program": "dft", "known_error": "On oxides and halides with a U in our tests, it told rightly whether a magnet has a net moment or is an antiferromagnet in 158 of 184, missed measured ordered moments by 0.3 μB on average, and gave an order to 10 of 11 that really have none. Its competing phases and elements may have used one too. Put on one zero, their energies agreed within 0.13 meV per atom in nine of ten, but about one magnetic run in fifty ended in another state."}, "notes": ["The moments are spins alone, and a site's is that within a sphere whose radius is about 0.4 of its atom's shortest bond.", "A label such as O1 counts that element's sites, in the structure's order.", "In our tests on oxides, the gap in r²SCAN with a U missed measured ones by 0.5 eV on average, and was about as often too wide as too narrow."], "caution": "Some of these results are doubtful; see the notes after them.", "values": {"magnetic_order": "antiferromagnetic", "kind_of_order_is_decided_in_this_method": true, "net_moment_μB_per_formula_unit": 0.0, "site_moments_μB": {"Co": [2.9, -2.9], "O1": [0.14, -0.14], "O2": [0.13, -0.13], "O3": [0.11, -0.11], "O4": [0.12, -0.12]}, "list_of_orders": [{"order": "the ground state's order (spins opposed in all of the Co–Co pairs at 4.65 Å, all at 4.91 Å and none at 5.08 Å)", "energy_meV_per_magnetic_atom": -20}, {"order": "spins opposed in none of the Co–Co pairs at 4.65 Å, all at 4.91 Å and none at 5.08 Å", "energy_meV_per_magnetic_atom": -16.2}, {"order": "spins opposed in half of the Co–Co pairs at 4.65 Å, half at 4.91 Å and all at 5.08 Å", "energy_meV_per_magnetic_atom": -14.3}, {"order": "spins opposed in half of the Co–Co pairs at 4.65 Å, half at 4.91 Å and none at 5.08 Å", "energy_meV_per_magnetic_atom": -12.2}, {"order": "parallel spins", "energy_meV_per_magnetic_atom": 0}]}, "structure": {"cell": {"a": 10.43, "b": 5.08, "c": 6.657}, "sites": [["Co", "4a", 0.1527, 0.1667, 0], ["P", "4a", 0.0963, 0.6687, 0.2552], ["O", "4a", 0.0433, 0.2516, 0.7942], ["O", "4a", 0.1028, 0.3708, 0.2166], ["O", "4a", 0.1448, 0.8126, 0.0669], ["O", "4a", 0.1769, 0.7346, 0.4423]], "relaxed_in": "r²SCAN+U (U = 2.3 eV on Co)", "starting_structure": "a calculated one from the Materials Project"}, "ground_state": {"method": "r²SCAN+U", "program": "dft", "energy_above_hull_meV_per_atom": 68}, "notes_on_the_results": {"notes": ["By their coarse meshes of k-points, the list's energies can be several meV off.", "Another structure of this formula, one from the Materials Project in space group Cmcm, lies 53 meV per atom below the crystal.", "Another structure of this formula, one from the Materials Project in space group Pnma, lies 46 meV per atom below the crystal.", "Spins are opposed in all of the Co–Co pairs at 4.65 Å and in all at 4.91 Å. The spins form alternating (001) layers, 3.3 Å apart.", "This is the lowest state found from 13 collinear starts. The list's distances and energies, per Co, are from rougher runs with fewer k-points, on the structure relaxed from parallel spins. With the full k-points, and relaxed only where that promised a gain, this state lies 20 meV per Co below parallel spins. Relaxing this order promised next to no gain, so its structure is the one to which the parallel start relaxed. The list leaves out further states, from −11.9 up.", "The electrons with a U may settle in several states, and this is the lowest that a search found in this cell."]}}